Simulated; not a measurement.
{"molecule": "HfF4(OH2)", "what": "The cross section and rate for the ionisation of aquatetrafluorohafnium by electrons, with its polarisability, in the gas", "formula": "H2F4HfO", "ligands": {"OH2": "aqua"}, "about": "Each species is calculated as one molecule in vacuum, in its lowest form found. Molecules are chosen to fill series, and some have never been made.", "series": ["The ions of MF4(OH2), in the gas", "The ions of Hf(OH2)X4, in the gas", "The ions of HfF4L (L neutral), in the gas"], "method": {"structure": "The lowest form found of the neutral, a singlet, from starts that the learned potential OrbMol-v2 proposed. It was relaxed in ωB97X-D3(BJ), in PySCF.", "cross_section": "The binary-encounter-Bethe (BEB) model of Kim and Rudd (Phys. Rev. A 50, 3954), a formula with no fitted constant, on the binding and kinetic energies of Hartree–Fock orbitals from PySCF 2.15.1. Those are in def2-TZVP. The level with the largest share (95%) of the orbital that ωB97X-D3(BJ)'s ion lacks is moved to ωB97M-V's vertical ionisation energy, as is any that lies above that, and the others keep Hartree–Fock's energies, which are often too deep. The rates depend strongly on those levels, so they're rougher than the peak. It's the total over all the ions that a collision gives, but leaves out excitation followed by autoionisation. Orbitals of like energies are listed together. Atoms beyond Ne have that basis uncontracted, and SBKJC core potentials, after Huo and Kim (Chem. Phys. Lett. 319, 576). Ionisation from those cores is left out.", "on_G₀W₀'s_levels": "The same sum, on ωB97X-D3(BJ)'s orbitals in that basis, with their binding energies from PySCF's G₀W₀ (density-fitted, by analytic continuation), and with no level moved. Each estimates a band of the photoelectron spectrum, without spin–orbit coupling, though beyond about 20 eV a real band often breaks up into satellites. Levels that DFT puts deeper than 40 eV only keep DFT's energies, and are marked so. A level's make-up is Löwdin's, in the free atoms' orbitals.", "dipole_and_polarisability": "ωB97M-V without its VV10 term, in PySCF, with all electrons in x2c-TZVPPall and diffuse functions. The polarisability is the electronic part alone, from the dipole in small static fields."}, "checks_against_measurements": ["On 1 measured peak cross section of a transition metal's compound, BEB on Hartree–Fock's levels is off by 0.30 Å² (2.0%), but that is too few to judge. BEB on G₀W₀'s levels is off by 9.7%.", "The rates, and the cross sections away from the peak, aren't checked.", "On 23 measured first photoelectron bands of transition metals' compounds (mostly closed shells), G₀W₀ is off by a mean of 0.25 eV (2.6%) and at most 0.7 eV, which passes the limit of 5% that was set beforehand. Their deeper levels aren't checked.", "On 16 measured polarisabilities (of hydrides, halides, three metallocenes and OsO4), ωB97M-V is off by a mean of 0.31 Å³ (3.6%), which passes the limit of 6% that was set beforehand, as do its trends. It had no case like this one, so this counts as unchecked."], "doubts": ["Some of these results are doubtful; see the notes after them."], "vertical_ionisation_energy_eV": {"ωB97M-V": 13.83, "PBE0-D3(BJ)": 13.21, "r²SCAN-D4": 12.56, "B2GP-PLYP-D3(BJ)": 14.24, "CCSD(T)": 14.27}, "Hartree–Fock_orbitals_[binding_eV,kinetic_eV,electrons]": [[16.3, 75.5, 2, "moved to the ionisation energy"], [16.7, 83.0, 6], [17.0, 81.6, 6], [17.6, 78.2, 4], [18.0, 69.7, 2], [18.1, 79.1, 6], [19.5, 58.0, 2], [22.4, 49.5, 2], [39.4, 73.1, 2], [40.8, 101.0, 6], [42.0, 104.8, 2], [47.6, 49.2, 6], [83.4, 33.2, 2], [562.2, 794.3, 2], [714.7, 1013.4, 8]], "BEB_cross_section_Å²": {"15 eV": 0.0409, "20 eV": 0.868, "30 eV": 3.62, "50 eV": 6.68, "70 eV": 8.13, "100 eV": 8.89, "200 eV": 8.31, "500 eV": 5.55, "1000 eV": 3.55}, "its_peak": {"eV": 118, "Å²": 8.97}, "BEB_rate_coefficient_for_Maxwellian_electrons_m³_per_s": {"kT = 2 eV": {"value": 1.5e-17, "with_the_methods'_highest_and_lowest_ionisation_energies": [1.3e-17, 2.2e-17]}, "kT = 3 eV": {"value": 2.9e-16, "with_the_methods'_highest_and_lowest_ionisation_energies": [2.7e-16, 3.5e-16]}, "kT = 5 eV": {"value": 3.8e-15, "with_the_methods'_highest_and_lowest_ionisation_energies": [3.7e-15, 4.2e-15]}, "kT = 10 eV": {"value": 3.4e-14, "with_the_methods'_highest_and_lowest_ionisation_energies": [3.3e-14, 3.5e-14]}}, "on_G₀W₀'s_levels": {"G₀W₀_levels_[binding_eV,kinetic_eV,electrons,make-up]": [[14.4, 83.5, 6, "84% F 2p"], [14.8, 83.1, 8, "94% F 2p"], [15.4, 77.8, 4, "82% F 2p"], [15.9, 78.7, 6, "86% F 2p"], [16.0, 68.0, 2, "54% F 2p, 32% O 2p"], [17.8, 58.1, 2, "73% O 2p"], [21.3, 50.4, 2, "70% O 2p, 27% H 1s"], [34.8, 78.3, 2, "60% O 2s, 21% H 1s"], [35.7, 105.2, 8, "84% F 2s"], [42.7, 44.8, 6, "91% Hf 5p", "DFT's"], [74.6, 33.6, 2, "98% Hf 5s", "DFT's"], [525.5, 793.8, 2, "100% O 1s", "DFT's"], [673.1, 1012.9, 8, "100% F 1s", "DFT's"]], "BEB_cross_section_Å²": {"15 eV": 0.072, "20 eV": 1.83, "30 eV": 5.05, "50 eV": 8.52, "70 eV": 10.0, "100 eV": 10.7, "200 eV": 9.79, "500 eV": 6.43, "1000 eV": 4.08}, "its_peak": {"eV": 110, "Å²": 10.8}, "BEB_rate_coefficient_for_Maxwellian_electrons_m³_per_s": {"kT = 2 eV": 3.6e-17, "kT = 3 eV": 5.8e-16, "kT = 5 eV": 6.4e-15, "kT = 10 eV": 4.8e-14}, "agreement": "Its first level, at 14.27 eV, is 3% above ωB97M-V's vertical ionisation energy. Its peak is 20% above that on Hartree–Fock's levels, and its rate at kT = 3 eV is 102% above theirs."}, "in_ωB97M-V": {"dipole_moment_D": 4.89, "mean_polarisability_Å³": 6.4}, "atoms_in_ωB97X-D3(BJ)_Å": "Hf 0.000 0.000 0.000; F -1.491 0.150 -1.185; F 0.886 -1.539 -0.764; F 0.904 1.662 -0.274; F -0.931 -0.156 1.687; O 1.716 -0.484 1.554; H 1.411 -0.603 2.460; H 2.275 -1.234 1.318", "notes_on_the_results": {"doubts": ["ωB97M-V is 0.45 eV from CCSD(T) for the vertical ionisation energy, so the main value is unsure."]}, "run_times": ["ωB97X-D3(BJ) relaxations of a neutral species, with its vibrations, and its single points in four functionals and with spin–orbit coupling, and its ions at that structure, its Hartree–Fock orbitals and its dipole in small fields, in PySCF (8 atoms): 753 s on 8 vCPUs (AMD EPYC).", "ωB97X-D3(BJ) single points of a neutral and its cation, with the neutral's Hartree–Fock orbitals and G0W0 levels, in PySCF (8 atoms): 33 s on 4 vCPUs (AMD EPYC)."]}